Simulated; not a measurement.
{"formula": "C10H22N4S2", "space_group": "P2_1/c", "property": "band gap", "method": {"name": "HSE06, without phonons or spin–orbit coupling, but for the values that name the coupling", "program": "dft", "known_error": "In our tests on crystals of molecules or rare-gas atoms, HSE06's gap was 2 to 4.6 eV narrower than our G₀W₀'s and 3.8 narrower than one measured band gap, though 0.3 above one edge of absorption."}, "structure": {"cell": {"a": 8.553, "b": 7.137, "c": 11.957, "beta": 104.68}, "sites": [["C", "4e", 0.0242, 0.0786, 0.0443], ["C", "4e", 0.0608, 0.237, 0.4934], ["C", "4e", 0.2219, 0.0537, 0.3895], ["C", "4e", 0.279, 0.5897, 0.233], ["C", "4e", 0.3565, 0.2853, 0.532], ["H", "4e", 0.0413, 0.695, 0.0771], ["H", "4e", 0.0748, 0.609, 0.4157], ["H", "4e", 0.0842, 0.1291, 0.5601], ["H", "4e", 0.1081, 0.0209, 0.3274], ["H", "4e", 0.1257, 0.0337, 0.1149], ["H", "4e", 0.1903, 0.1623, 0.8768], ["H", "4e", 0.2509, 0.5527, 0.9573], ["H", "4e", 0.3193, 0.064, 0.3463], ["H", "4e", 0.3482, 0.0729, 0.0632], ["H", "4e", 0.3732, 0.1868, 0.6036], ["H", "4e", 0.4569, 0.2254, 0.9917], ["N", "4e", 0.198, 0.0213, 0.7655], ["N", "4e", 0.2053, 0.2378, 0.444], ["S", "4e", 0.3856, 0.7423, 0.1839]], "relaxed_in": "r²SCAN+rVV10", "starting_structure": "a measured one from the Crystallography Open Database"}, "values": {"band_gap_eV": 5.92, "gap_type": "direct", "valence_top_at": "Γ", "conduction_bottom_at": "Γ", "least_direct_gap_eV": 5.92, "band_gap_with_spin_orbit_eV": 5.92}, "ground_state": {"method": "r²SCAN+rVV10", "program": "dft", "energy_above_hull_meV_per_atom": 140, "band_gap_eV": 5.09, "magnetic_order": "none"}, "notes_on_the_results": {"notes": ["Spin–orbit coupling doesn't change the gap in r²SCAN on this structure, and so is taken not to change HSE06's."]}, "run_times": {"this_property": ["HSE06 single point with band energies (76 atoms, 8 k-points, bands at 5 k-points): 20 s on 16 vCPUs (AMD EPYC).", "r²SCAN single point, 2 runs (76 atoms): 10 s (60 k-points) and 20 s (18 k-points) on 16 vCPUs.", "r²SCAN single point with band energies, 3 runs (76 atoms, 18 k-points): from 12 s (bands at 22 k-points) to 18 s (bands at 30 k-points) on 16 vCPUs, summing to 48 s.", "r²SCAN+SOC single point with band energies (76 atoms, 18 k-points, with a search for the band edges over many further k-points): 20 s on 16 vCPUs (AMD EPYC).", "Together these used 31 vCPU-minutes.", "Of these, the runs added for a study of the band edges with spin–orbit coupling (methods run: r²SCAN, r²SCAN+SOC) used 26 vCPU-minutes.", "A calculation may also rest on runs that weren't added for it."]}}